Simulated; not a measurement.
{"formula": "SrCa7Mn5Ti3O23", "space_group": "P1", "property": "plasma frequency and Fermi velocity", "method": {"name": "r²SCAN+U (U = 1.7 eV on Mn and 1.4 eV on Ti)", "program": "The DFT code and BoltzTraP2 26.3.1", "known_error": "In our tests on 28 metals, its plasma frequencies missed the measured ones by 13% in the median and were mostly too high, most of all in the magnets Fe and FeSn, at 1.7 and 2.6 times the measured."}, "notes": ["BoltzTraP2 interpolated the bands from 220 irreducible k-points. The sums over the Fermi surface are at 300 K, without spin–orbit coupling. The plasma frequency is Drude's, unscreened. All electrons are taken to have one mean free path λ, which isn't calculated. Correlations that make electrons heavier are left out.", "These figures depend on the U, and this method can leave a real Mott insulator metallic.", "These are the figures of the magnetic order that is given, and can change much with that order.", "The remaining notes are on the crystal's structure and ground state.", "r²SCAN+U can choose the wrong magnetic order, or give one to a crystal that really has none."], "caution": "The crystal's structure or ground state is in some doubt; see the notes after the results.", "values": {"plasma_frequency_eV": 1.48, "rms_fermi_velocity_1e5_m_per_s": 4.69, "resistivity_times_mean_free_path_1e-16_ohm_m2": 109, "lowest_plasma_frequency_eV": 1.24, "highest_plasma_frequency_eV": 1.68, "resistivity_times_mean_free_path_along_best_axis_1e-16_ohm_m2": 90.0, "resistivity_times_mean_free_path_along_worst_axis_1e-16_ohm_m2": 170, "spin_polarisation_of_current_percent": 100}, "structure": {"cell": {"a": 7.61, "b": 7.592, "c": 7.578, "alpha": 90.14, "beta": 89.72, "gamma": 90.17}, "sites": [["Sr", "1a", 0.0103, -0.0006, 0.0131], ["Ca", "1a", 0.5282, 0.0126, 0.0045], ["Ca", "1a", 0.5058, 0.4909, -0.0199], ["Ca", "1a", 0.5414, 0.0038, 0.5224], ["Ca", "1a", 0.4943, 0.4759, 0.4955], ["Ca", "1a", 1.0199, -0.0012, 0.5233], ["Ca", "1a", 0.9893, 0.4854, 0.4798], ["Ca", "1a", 0.9781, 0.485, -0.0206], ["Mn", "1a", 0.2635, 0.2435, 0.2539], ["Mn", "1a", 0.7544, 0.2456, 0.2533], ["Mn", "1a", 0.7611, 0.245, 0.7484], ["Mn", "1a", 0.7607, 0.74, 0.2489], ["Mn", "1a", 0.7605, 0.7413, 0.7471], ["Ti", "1a", 0.2588, 0.246, 0.7533], ["Ti", "1a", 0.243, 0.7341, 0.244], ["Ti", "1a", 0.2667, 0.7428, 0.7504], ["O", "1a", 0.0082, 0.2203, 0.7775], ["O", "1a", 0.0107, 0.2801, 0.2198], ["O", "1a", 0.0137, 0.7678, 0.7751], ["O", "1a", 0.0184, 0.6971, 0.2059], ["O", "1a", 0.2428, 0.4945, 0.8003], ["O", "1a", 0.2934, 0.2082, 0.0067], ["O", "1a", 0.228, 0.2855, 0.5006], ["O", "1a", 0.3188, 0.4942, 0.2241], ["O", "1a", 0.2483, 0.7024, 0.496], ["O", "1a", 0.2856, 0.994, 0.7119], ["O", "1a", 0.2332, 0.9914, 0.289], ["O", "1a", 0.3228, 0.7809, 0.0088], ["O", "1a", 0.519, 0.7105, 0.7105], ["O", "1a", 0.5073, 0.2106, 0.2955], ["O", "1a", 0.5156, 0.2685, 0.7203], ["O", "1a", 0.7279, 0.2771, 1.0013], ["O", "1a", 0.7543, 0.9887, 0.217], ["O", "1a", 0.7306, 0.9929, 0.7773], ["O", "1a", 0.7963, 0.2089, 0.5005], ["O", "1a", 0.7231, 0.4955, 0.294], ["O", "1a", 0.7906, 0.7832, 0.4966], ["O", "1a", 0.7969, 0.4932, 0.7188], ["O", "1a", 0.725, 0.7056, 0.9992]], "relaxed_in": "r²SCAN+U (U = 1.7 eV on Mn and 1.4 eV on Ti)", "starting_structure": "a calculated one from the Materials Project"}, "ground_state": {"method": "r²SCAN+U", "program": "dft", "energy_above_hull_meV_per_atom": 40, "magnetic_order": "ferromagnetic"}, "notes_on_the_results": {"notes": ["The plasma frequency is 1.68 eV along b, 1.49 at 3° from a and 1.24 at 3° from the normal to the ab plane, with a root mean square of 1.48.", "The resistivity times λ is 90.0 × 10⁻¹⁶ Ω m² along b, 94.9 along a and 170 normal to the ab plane, with a harmonic mean of 109.", "The mean plasma frequency is 1.48 eV for the majority spin and 0.00 eV for the minority spin, which add in squares. In these sums the two spins have 0.04 and 0.00 states per eV and atom. With one relaxation time, the current's spin polarisation is 100%, in favour of the majority spin.", "The remaining notes are on the crystal's structure and ground state.", "The crystal's relaxation moved far from the starting structure.", "The ground state's Fermi level lies about 0.8 eV above a gap of about 0.4 eV, with 1 electron between them for every 39 atoms.", "The crystal comes out as a metal with its U, which suits insulators: a U favours moments, and an order of charges or orbitals that would open a gap can be missed."]}, "run_times": {"this_property": ["r²SCAN+U single point with band energies, 3 runs (39 atoms, 200 k-points, spin-polarised): from 4.2 min (bands at 220 k-points) to 20 min (bands at 320 k-points) on 16 vCPUs, summing to 31 min.", "BoltzTraP2, band interpolation and Boltzmann transport, 2 runs (39 atoms, 4 bands): 2 s (92 irreducible k-points) and 2 s (220 irreducible k-points) on 4 vCPUs (AMD EPYC).", "Together these used 8.2 vCPU-hours."]}}